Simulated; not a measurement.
{"formula": "NbAgZn2", "space_group": "P4/mmm", "property": "plasma frequency and Fermi velocity", "method": {"name": "r²SCAN", "program": "The DFT code and BoltzTraP2 26.3.1", "known_error": "In our tests on 28 metals, its plasma frequencies missed the measured ones by 13% in the median and were mostly too high, most of all in the magnets Fe and FeSn, at 1.7 and 2.6 times the measured."}, "notes": ["BoltzTraP2 interpolated the bands from 288 irreducible k-points. The sums over the Fermi surface are at 300 K, without spin–orbit coupling. The plasma frequency is Drude's, unscreened. All electrons are taken to have one mean free path λ, which isn't calculated. Correlations that make electrons heavier are left out."], "structure": {"cell": {"a": 2.855, "c": 7.703}, "sites": [["Nb", "1a", 0, 0, 0], ["Ag", "1b", 0, 0, 0.5], ["Zn", "2h", 0.5, 0.5, 0.2562]], "relaxed_in": "r²SCAN", "starting_structure": "a calculated one from the Alexandria database"}, "values": {"plasma_frequency_eV": 5.37, "rms_fermi_velocity_1e5_m_per_s": 7.09, "resistivity_times_mean_free_path_1e-16_ohm_m2": 13.2, "lowest_plasma_frequency_eV": 4.29, "highest_plasma_frequency_eV": 5.83, "resistivity_times_mean_free_path_along_best_axis_1e-16_ohm_m2": 11.4, "resistivity_times_mean_free_path_along_worst_axis_1e-16_ohm_m2": 18.9}, "ground_state": {"method": "r²SCAN", "program": "dft", "energy_above_hull_meV_per_atom": 86, "magnetic_order": "none"}, "notes_on_the_results": {"notes": ["The plasma frequency is 5.83 eV in the ab plane and 4.29 along c, with a root mean square of 5.37. On their own k-mesh, these sums have 0.34 states per eV and atom at the Fermi level.", "The resistivity times λ is 11.4 × 10⁻¹⁶ Ω m² in the ab plane and 18.9 along c, with a harmonic mean of 13.2."]}, "run_times": {"this_property": ["r²SCAN single point with band energies, 3 runs (4 atoms, 726 k-points): from 10 s (bands at 126 k-points) to 15 s (bands at 320 k-points) on 4 vCPUs (Intel Xeon), summing to 36 s.", "BoltzTraP2, band interpolation and Boltzmann transport, 2 runs (4 atoms, 3 bands): 7 s (126 irreducible k-points) and 7 s (288 irreducible k-points) on 4 vCPUs (AMD EPYC).", "Together these used 3.3 vCPU-minutes."]}}